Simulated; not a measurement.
{"formula": "NaAg5F6", "space_group": "C2/m", "property": "spin–orbit splittings at the band edges", "method": {"name": "r²SCAN with spin–orbit coupling", "program": "dft", "known_error": "In our tests on 11 semiconductors with no atom heavier than tellurium, r²SCAN's split-off energies were typically 5% under the measured ones (in Carrier and Wei, arXiv:cond-mat/0403409), while its gaps are usually too narrow, and its spin splittings have had only one test against measurement (Sakano et al., arXiv:1205.3005)."}, "notes": ["The bands, and so the gap, were made self-consistent with spin–orbit coupling, with no atom moved.", "The crystal has an inversion, which with time reversal keeps every level twofold, so no band's spins are split.", "Coordinates of k are in the reciprocal axes of the conventional cell.", "The remaining notes are on the crystal's structure and ground state.", "r²SCAN puts Cu's and Ag's filled d levels too high, so such a compound's gap is typically 1 to 2 eV too narrow, and can close."], "structure": {"cell": {"a": 6.304, "b": 9.819, "c": 5.703, "beta": 106.36}, "sites": [["Na", "2a", 0, 0, 0], ["Ag", "2d", 0, 0.5, 0.5], ["Ag", "4g", 0, 0.3497, 0], ["Ag", "4h", 0, 0.1895, 0.5], ["F", "4i", 0.2167, 0, 0.7299], ["F", "8j", 0.2283, 0.1583, 0.2234]], "relaxed_in": "r²SCAN", "starting_structure": "a calculated one from the Alexandria database"}, "values": {"r²SCAN_gap_without_the_coupling_eV": 0.36, "r²SCAN_gap_with_the_coupling_eV": 0.33, "valence_top_at": "near k = (0.69, 0, −0.31)", "conduction_bottom_at": "Γ", "valence_spin_splitting_meV": 0, "valence_spin_splitting_coefficient_α_eV_Å": 0, "conduction_spin_splitting_meV": 0, "conduction_spin_splitting_coefficient_α_eV_Å": 0}, "ground_state": {"method": "r²SCAN", "program": "dft", "energy_above_hull_meV_per_atom": 14, "magnetic_order": "none"}, "notes_on_the_results": {"notes": ["Without the coupling, neither edge is a threefold level that lies clear of the other bands, so no split-off energy is given."]}, "run_times": {"this_property": ["r²SCAN+SOC single point with band energies (12 atoms, 96 k-points, with a search for the band edges over many further k-points): 18 s on 16 vCPUs (Intel Xeon)."]}}